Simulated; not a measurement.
{"formula": "MnGeTeO6", "space_group": "P-31c", "property": "lattice thermal conductivity", "of": {"temperature_K": 600}, "method": {"name": "the phonons' Boltzmann equation with three-phonon, four-phonon and isotope scattering but none by spins, and wave-like tunnelling between branches, on forces from r²SCAN+U", "program": "The DFT code, phono3py 4.13 and FourPhonon 1.3, with our own scripts for the force constants", "known_error": "In our test of r²SCAN near 300 K on 44 crystals that are bonded in three dimensions, it lay typically 13% above single crystals' measured values and 50% above polycrystals', and one in ten was off by a factor of 2. None of those was a metal or a magnet, or held hydrogen."}, "notes": ["The crystal is taken as perfectly ordered, and any mixing of its elements on one kind of site, as in a solid solution, would usually lower the conductivity, and greatly if their masses differ widely.", "The conductivity is a mean over directions, for the perfect lattice as it is at 0 K, whether or not that survives to this temperature.", "The force constants were fitted to the forces in 78 randomly displaced supercells, with Born charges found by perturbation theory with PBEsol+U, on the crystal as relaxed in that, with a U of 3.9 eV on Mn.", "The forces are those of the antiferromagnetic state that was calculated, at 0 K. Heat that the spins carry is left out, and so is their scattering of phonons. That scattering would lower the lattice's part, above all where the spins are disordered. In our test at 300 K, MnF₂, MnO and MnTe, and NiO and Fe₂O₃ with a U, came out at 0.7 to 1.4 times their measured conductivities, but Cr₂O₃ at 3.4 times.", "The strongest bonds set the cubic forces' share, which says little of a loosely held atom.", "The carriers' medians are weighted by the heat that each mode carries, and that of the free path needn't be the product of the other two. These medians follow whichever modes still carry the heat, so more scattering can raise them.", "The carriers' speed along a direction is only its part that way, and the figures that name no direction are of the mean.", "Branches are counted from the lowest at each wavevector.", "The phonons' mesh has 405 wavevectors, and a listed mode's share of the heat is that of all its equivalent wavevectors together. The modes nearest Γ also stand for the longer waves that the mesh misses, so their shares, and those of the lowest frequencies, depend on the mesh.", "Tunnelling between branches is in the conductivity, and is left out of the shares of the heat and of the medians.", "The heat capacity and the diffusivity too are the vibrations' alone.", "Wavevectors q are in the reciprocal axes of the conventional cell.", "The values leave out spin–orbit coupling.", "The remaining notes are on the crystal's structure and ground state.", "In our tests on oxides of divalent Mn or Ni, the gap in r²SCAN with a U was mostly too narrow, by up to 1.8 eV.", "r²SCAN+U can choose the wrong magnetic order, or give one to a crystal that really has none."], "caution": "The crystal's structure or ground state is in some doubt; see the notes after the results.", "values": {"conductivity_W_per_m_K": 5.0, "conductivity_by_axis_W_per_m_K": {"a": 6.0, "b": 6.0, "c": 2.8}, "isotopically_pure_conductivity_W_per_m_K": 5.0, "conductivity_in_100_nm_grains_W_per_m_K": 3.9, "conductivity_by_axis_within_one_100_nm_grain_W_per_m_K": {"a": 4.8, "b": 4.8, "c": 2.2}, "frequency_below_which_heat_is_carried_in_100_nm_grains_cm-1": {"50%": 94, "90%": 314}, "percent_of_heat_by_the_lowest_three_branches_in_100_nm_grains": 51, "lattice_thermal_diffusivity_mm2_per_s": 1.5, "isochoric_heat_capacity_MJ_per_m3_K": 3.32, "heat_carriers": {"median_free_path_nm": 18, "median_speed_km_per_s": 3.4, "median_lifetime_ps": 4.8, "percent_of_heat_capacity_that_carries_half_the_heat": 0.97}, "heat_carriers_along_the_best_direction": {"median_speed_km_per_s": 2.9, "median_lifetime_ps": 4.4, "percent_of_heat_capacity_that_carries_half_the_heat": 0.61}, "heat_carriers_along_the_worst_direction": {"median_speed_km_per_s": 2.1, "median_lifetime_ps": 6.4, "percent_of_heat_capacity_that_carries_half_the_heat": 0.46}, "frequency_below_which_heat_is_carried_cm-1": {"50%": 83, "90%": 254}, "percent_of_heat_by_frequency_cm-1": {"0 to 50": 14, "50 to 100": 46, "100 to 150": 22, "150 to 200": 4, "200 to 250": 4, "250 to 300": 2, "300 to 350": 3, "350 to 400": 2, "over 400": 4}, "percent_of_heat_by_branch": {"1": 16, "2": 19, "3": 24, "4": 7, "5": 12, "6": 4, "7 to 54": 18}, "modes_that_carry_the_most_heat": [{"branch": 3, "at": "q = (1/9, 0, 0)", "equivalent_wavevectors": 6, "frequency_cm-1": 63, "speed_km_per_s": 7.3, "lifetime_ps": 16, "percent_of_heat": 10.2}, {"branch": 3, "at": "q = (1/9, 0, 1/5)", "equivalent_wavevectors": 12, "frequency_cm-1": 69, "speed_km_per_s": 6.5, "lifetime_ps": 7.4, "percent_of_heat": 6.3}, {"branch": 1, "at": "q = (1/9, 0, 1/5)", "equivalent_wavevectors": 12, "frequency_cm-1": 38, "speed_km_per_s": 3.4, "lifetime_ps": 17, "percent_of_heat": 4.0}, {"branch": 2, "at": "q = (1/9, 0, 0)", "equivalent_wavevectors": 6, "frequency_cm-1": 33, "speed_km_per_s": 3.8, "lifetime_ps": 19, "percent_of_heat": 3.4}, {"branch": 3, "at": "q = (0, 0, 1/5)", "equivalent_wavevectors": 2, "frequency_cm-1": 37, "speed_km_per_s": 5.1, "lifetime_ps": 25, "percent_of_heat": 2.4}, {"branch": 2, "at": "q = (1/9, 0, 2/5)", "equivalent_wavevectors": 12, "frequency_cm-1": 57, "speed_km_per_s": 3.3, "lifetime_ps": 13, "percent_of_heat": 2.3}, {"branch": 2, "at": "q = (1/9, 0, 1/5)", "equivalent_wavevectors": 12, "frequency_cm-1": 39, "speed_km_per_s": 3.5, "lifetime_ps": 8.6, "percent_of_heat": 2.2}, {"branch": 5, "at": "q = (1/9, 1/9, 1/5)", "equivalent_wavevectors": 6, "frequency_cm-1": 108, "speed_km_per_s": 6.2, "lifetime_ps": 5.8, "percent_of_heat": 1.9}], "heat_capacity_weighted_anharmonic_linewidth_percent_of_frequency": 2.8, "cubic_forces_at_classical_thermal_displacements_percent_of_harmonic": 17, "four_phonon_percent_of_heat_carrying_phonons_scattering": 10, "tunnelling_percent_of_conductivity": 9}, "structure": {"cell": {"a": 5.012, "c": 9.389}, "sites": [["Mn", "2b", 0, 0, 0], ["Ge", "2c", "1/3", "2/3", 0.25], ["Te", "2d", "2/3", "1/3", 0.25], ["O", "12i", 0.0046, 0.3655, 0.1383]], "relaxed_in": "r²SCAN+U (U = 1.7 eV on Mn)", "starting_structure": "a calculated one from the Alexandria database"}, "ground_state": {"method": "r²SCAN+U", "program": "dft", "energy_above_hull_meV_per_atom": 0, "magnetic_order": "antiferromagnetic"}, "notes_on_the_results": {"notes": ["The conductivity would be 11% higher without four-phonon scattering, and 1% higher in the relaxation-time approximation.", "Our own correction for the longest sound waves, which phono3py's mesh samples poorly, gives 12% of the conductivity.", "The grains' walls are taken to scatter every phonon. The conductivity in grains includes 0.44 W/(m K) of tunnelling, which was calculated again with the walls' scattering added to the modes' widths. The values by axis within one grain include tunnelling.", "Tunnelling isn't calculated again for the mean values without four-phonon scattering and with one isotope of each element, but is held at 0.44 W/(m K).", "By the fitted force constants, the lowest optical mode at Γ is 73 cm⁻¹, moving the atoms mostly perpendicular to c, with 44% of its kinetic energy on Te, 31% on O and 25% on Ge; and the lowest mode of the waves that double the cell, at A, is 48 cm⁻¹, moving the atoms mostly perpendicular to c, with 38% of its kinetic energy on Te, 28% on O, 22% on Ge and 12% on Mn. A mode can be low because its atoms are heavy, so these shares needn't show which atom is held most loosely.", "A separate calculation of its harmonic spectrum, by frozen waves, found no imaginary mode at its own wavevectors.", "The remaining notes are on the crystal's structure and ground state.", "In rougher runs, whose k-points may differ, another magnetic order lies only 1.4 meV per Mn above the one that is given, and has a gap in r²SCAN+U that is about 0.4 eV narrower."]}, "run_times": {"this_property": ["Drawing of randomly displaced supercells: 3 s on 4 vCPUs (AMD EPYC).", "r²SCAN+U single point, 82 runs (spin-polarised): from 10 s (54 atoms, 6 k-points) to 93 s (90 atoms, 2×2×2 k-mesh) on 16 vCPUs, summing to 46 min.", "PBEsol+U single point (18 atoms, 48 k-points, spin-polarised): 9 s on 4 vCPUs (Intel Xeon).", "PBEsol+U single point (18 atoms, 256 k-points, spin-polarised): 11 s on 16 vCPUs (Intel Xeon).", "PBEsol+U relaxation (18 atoms, 48 k-points, spin-polarised, 6 steps): 11 s on 16 vCPUs (Intel Xeon).", "PBEsol+U single point with band energies, 2 runs (18 atoms, 256 k-points, spin-polarised): 12 s (bands at 36 k-points) and 38 s (bands at 72 k-points) on 16 vCPUs (Intel Xeon).", "PBEsol+U DFPT permittivity and Born charges with their ground state (18 atoms, 75 k-points, further k-points of its own for the field's response, spin-polarised): 69 s on 16 vCPUs (Intel Xeon).", "phono3py and FourPhonon, phonon Boltzmann transport with three-phonon scattering and randomly sampled four-phonon processes, after a fit of force constants to given forces (18 atoms, 405 three-phonon q-points): 4.1 min on 16 vCPUs (AMD EPYC).", "Together these used 14 vCPU-hours."]}}